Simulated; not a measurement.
{"formula": "TbB6", "space_group": "Pm-3m", "property": "plasma frequency and Fermi velocity", "method": {"name": "r²SCAN", "program": "Our DFT code and BoltzTraP2 26.3.1", "known_error": "In our tests on 28 metals, its plasma frequencies missed the measured ones by 13% in the median and were mostly too high, most of all in the magnets Fe and FeSn, at 1.7 and 2.6 times the measured."}, "notes": ["BoltzTraP2 interpolated the bands from 140 irreducible k-points. The sums over the Fermi surface are at 300 K, without spin–orbit coupling. The plasma frequency is Drude's, unscreened. All electrons are taken to have one mean free path λ, which isn't calculated. Correlations that make electrons heavier are left out.", "The remaining notes are on the crystal's structure and ground state.", "Tb is calculated as trivalent, with its 4f electrons held in the core, so their moment and levels are left out. Its PAW file is pslibrary's, regenerated with an added f projector that was set by agreement with VASP."], "structure": {"cell": {"a": 4.089}, "sites": [["Tb", "1a", 0, 0, 0], ["B", "6f", 0.1989, 0.5, 0.5]], "relaxed_in": "r²SCAN", "starting_structure": "a calculated one from the Materials Project"}, "values": {"plasma_frequency_eV": 6.0, "rms_fermi_velocity_1e5_m_per_s": 11.1, "resistivity_times_mean_free_path_1e-16_ohm_m2": 15.8}, "ground_state": {"method": "r²SCAN", "program": "our DFT code", "energy_above_hull_meV_per_atom": 5, "magnetic_order_without_4f_moments": "none"}, "notes_on_the_results": {"notes": ["On their own k-mesh, these sums have 0.11 states per eV and atom at the Fermi level."]}, "run_times": {"this_property": ["Our DFT code, r²SCAN single point with band energies, 3 runs (7 atoms, 686 k-points): from 6 s (bands at 55 k-points) to 10 s (bands at 320 k-points) on 4 vCPUs (AMD EPYC), summing to 24 s.", "BoltzTraP2, band interpolation and Boltzmann transport, 2 runs (7 atoms, 2 bands): 5 s (55 irreducible k-points) and 5 s (140 irreducible k-points) on 4 vCPUs (Intel Xeon).", "Together these used 2.3 vCPU-minutes."]}}